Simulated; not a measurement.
{"defect": "As in place of Ga (an antisite)", "place": "3.3 Å into the GaAs from interface 2, the lower cation-terminated (001) face of GaAs under HfO₂", "stack": "HfO₂ on Ga-terminated GaAs(001)", "series": ["As on the Ga site of GaAs in a stack of HfO₂ on Ga-terminated GaAs(001), by its depth at interface 2, the lower cation-terminated (001) face of GaAs under HfO₂"], "model": "The clean cell has 215 atoms and is 11.3 × 11.3 Å in the plane. It repeats 15 Å of GaAs and 13 Å of amorphous HfO₂, with no vacuum. The cell is a periodic stack of 15 Å of GaAs(001), at its own r²SCAN lattice in the plane, and 13 Å of amorphous HfO₂, of about 9.5 g/cm³. The channel's two faces have 30 Ga–O and 2 Ga–H bonds. The film has just enough oxygen to close every shell. The learned potentials NEP89 and PET-MAD melted the film and cooled it over about 160 ps, with restraints that kept the faces' chosen bonds, the layers and a small dipole, and kept it from crystallising. It was chosen from several such quenches for a clean gap and a weak field in the channel, in r²SCAN. r²SCAN made and undid 12 defects in it, to let it settle, and relaxed its atoms and its period. A real interface has many local structures, and this is only one model.", "method": "Plane-wave PAW DFT in our DFT code, with waves that fade out about a cutoff of 510 eV and end at 561, the one k-point (¼, ¼, ¼) and 0.01 eV of Gaussian smearing. The meta-GGA r²SCAN and the screened hybrid HSE06 each relaxed all the atoms, at a fixed lattice. The learned potential PET-MAD, which knows no charge, relaxed 46 starts near this site and proposed 18 forms. Rough neutral single points, and then the relaxed states' orbitals, suggested which charges could be stable with the Fermi level between about -0.3 and 1.5 eV on HSE06's scale below. No charge past ±4 was tried, nor past ±2 in a cell that differs from the clean one only by an O atom or an added H. r²SCAN relaxed the likeliest forms, and some that were built by rule, with the charge +2, +1, 0, −1, −2, −3 or −4. In each charge that it held, it also relaxed any new form among the lowest two that another learned potential found from those forms and 32 or more distortions. That search had two rounds, whose starts and forms are counted together, repeats included. The second had more and other distortions, and handed up to twice as many forms to r²SCAN. HSE06 relaxed the lowest of them and further starts, with the charge +2, +1, 0, −1 or −2. Each charge's lowest state was then solved again, in every functional, with a free spin and a search for lower electronic states. A charge counts only if it stays at the defect. Its periodic images are removed by this study's own solution of Komsa and Pasquarello's model, with a Gaussian charge and a fitted dipole between layers of calculated permittivity, lined up at the far atoms. As a check, HSE06 relaxed each state again in a cell of twice the area, without that search. A layer's band edges are calculated apart, in the same functional on a k-mesh, and lined up by the potential at its inner atoms. They are the bulk material's, and lack a thin layer's confinement, though a monolayer's are those of the lone sheet. A crystal's have r²SCAN's shift from spin–orbit coupling, which nothing else has, and a glass's lie in the tails of its bands. No energy has vibrations or temperature.", "known_errors": "Against 10 measured levels of dangling bonds at Si and SiC under SiO₂, HSE06 was 0.58 eV off on average (28% of the gap). That failed our check, as it did no better between like cases than predicting no change. On Si its +1/0 levels were on average 0.31 eV too low (28%), and its 0/−1 levels 0.13 eV too high (12%). On SiC those of a C adatom over a second-layer C, which may not be the measured centre, were 2.01 eV too high (62%). Against 46 measured levels of main-group defects in bulk crystals, placed in the middle of such stacks' channels, HSE06 gave a value for 43, and was 0.13 eV off on average (7% of the gap). That missed our marks, but beat predicting no change between like cases. Against 24 measured levels of transition metals placed likewise, HSE06 was 0.18 eV off on average (13% of the gap). That passed our check. Against 9 measured levels in insulators, which are less surely assigned, HSE06 gave a value for 7, and was 0.54 eV off on average (8% of the insulator's calculated gap), mostly too low. That missed our marks, but beat predicting no change between like cases. Against 36 measured valence offsets at insulators, HSE06 was 0.73 eV off on average (36% of their size), mostly too low. That missed our marks, but beat predicting no change between like cases. HSE06's isotropic hyperfine couplings were a median of 22% from 9 measured ones. That missed our marks, but beat predicting no change between like cases. This stack's HSE06 barrier for holes from GaAs into amorphous HfO₂, as a mean over its interfaces, is 0.19 eV (8%) under the median of 3 laboratories' measurements, which span 0.8 eV. This stack's HSE06 barrier for electrons from the valence edge of GaAs into amorphous HfO₂, as a mean over its interfaces, is 0.06 eV (2%) over one laboratory's measurement. A 4×4 k-mesh moved r²SCAN's formation energies of seven defects by up to 0.03 eV (about 1%) in a stack on Si that is 12 Å wide, and a Si vacancy's by 0.18 eV (about 5%) in one of 11 Å. The search for forms had one round unless the method says two, and it can miss a lower one, above all in a glass. After one round, a harder search put some charge over 0.1 eV lower in r²SCAN in 18 of 70 random defects, by 0.55 eV on average (19% of those formation energies) and up to 1.3. After two, a third round did so in 8 of 50 others, by 0.47 eV on average (23% of those formation energies) and up to 1.0. A state with fewer than two unpaired electrons had our DFT code's light search for lower electronic states, and its standard one lowered none of 180 such states. In 139 defects, VASP's r²SCAN levels on the same structures differed by 0.02 eV on average (0.8% of the first layer's HSE06 gap).", "notes": ["In charge 0 and −2 the atoms ended in different forms in HSE06 and r²SCAN, so part of their difference is one of structure.", "At a level outside the gap of GaAs, one of the two charges would in time give its carrier to those bands. It stays at the defect here, since this thin cell's gap is wider or its own atoms hold it."], "conventions": "Edges, levels and orbitals count from each functional's own valence edge of GaAs, where that layer comes nearest to the defect. A formation energy has the Fermi level there, and exchanges atoms with grey As and α-Ga. A solid element has its r²SCAN structure, with rVV10 for As, a dense k-mesh, and no spin unless it's Cr, Mn, Fe, Co or Ni. A hybrid's energy for a metal is a doubtful zero, as the program often warned there of an unstable state, and its search lowered Co and Ni by 0.1 to 0.3 eV an atom. Atoms keep their numbers in the clean stack. The near atoms' places count from the defect's centre, with z across the layers. Each is at its periodic image nearest that, so a bond may cross the cell's edge. An IAO charge is an atom's charge in our DFT code's intrinsic atomic orbitals. A distortion includes any shift of whole layers against each other, which so small a cell can exaggerate.", "the_site_in_the_clean_stack_in_HSE06": {"atoms": [{"atom": "Ga21", "bonds_angstrom": ["As 2.484", "As 2.487", "As 2.490", "As 2.500"], "bond_angles_degrees": [105.0, 107.4, 108.8, 109.6, 112.6, 113.3], "iao_charge": 0.08}]}, "band_edges_eV": {"HSE06": {"GaAs": {"valence": 0.0, "conduction": 1.25}, "amorphous HfO₂": {"valence": -2.21, "conduction": 3.34}}, "HISS": {"GaAs": {"valence": 0.0, "conduction": 1.62}, "amorphous HfO₂": {"valence": -2.59, "conduction": 3.76}}, "TASK": {"GaAs": {"valence": 0.0, "conduction": 1.56}, "amorphous HfO₂": {"valence": -1.81, "conduction": 3.51}}, "r²SCAN": {"GaAs": {"valence": 0.0, "conduction": 0.85}, "amorphous HfO₂": {"valence": -1.67, "conduction": 2.78}}, "G₀W₀ from HSE06, in the bulk crystal, on HSE06's scale, with no like correction to the defect's levels": {"known_error": "G₀W₀'s edges aren't shown to be better than the hybrids'. It has no vertex terms or vibrations, its gap of Si is 1.41 eV, or 26% over the 1.12 measured at room temperature, and a start from r²SCAN made seven crystals' gaps 6 to 15% narrower.", "GaAs": {"valence": -0.58, "conduction": 0.91}}}, "lowest held charges as the Fermi level rises through the gap of GaAs": {"HSE06": ["+2", "+1", "0"], "HISS": ["+2", "+1", "0", "−2"], "TASK": ["+2", "+1", "0", "−2"], "r²SCAN": ["+1", "0"]}, "charge_transition_levels": [{"charges": "+2/+1", "eV": {"HSE06": 0.25, "HISS": 0.45, "TASK": 0.19, "r²SCAN": -0.03}, "against GaAs": {"in the gap": ["HSE06", "HISS", "TASK"], "under the valence edge": ["r²SCAN"]}, "in_HSE06": {"both_charges_can_be_the_lowest": true, "mass_weighted_distortion_angstrom_root_u": 2.4, "from the edges of GaAs, eV": {"over_valence": 0.25, "under_conduction": 0.99}, "from the edges of amorphous HfO₂, eV": {"over_valence": 2.47, "under_conduction": 3.09}, "at the fixed atoms of charge +2": {"vertical_level_eV": 0.52, "relaxation_energy_eV": 0.26}, "at the fixed atoms of charge +1": {"vertical_level_eV": 0.0, "relaxation_energy_eV": 0.26}, "eV in a cell of twice the area": 0.28}}, {"charges": "+1/0", "eV": {"HSE06": 0.61, "HISS": 0.75, "TASK": 0.5, "r²SCAN": 0.38}, "against GaAs": {"in the gap": ["HSE06", "HISS", "TASK", "r²SCAN"]}, "in_HSE06": {"both_charges_can_be_the_lowest": true, "mass_weighted_distortion_angstrom_root_u": 9.6, "note": "The two charges differ in their bonds, so the distortion and any relaxation energy include that rebonding, which may have a barrier.", "from the edges of GaAs, eV": {"over_valence": 0.61, "under_conduction": 0.64}, "from the edges of amorphous HfO₂, eV": {"over_valence": 2.82, "under_conduction": 2.73}, "at the fixed atoms of charge +1": {"vertical_level_eV": 0.83, "relaxation_energy_eV": 0.22}, "at the fixed atoms of charge 0": {"vertical_level_eV": -0.19, "relaxation_energy_eV": 0.8}, "eV in a cell of twice the area": 0.6}}, {"charges": "0/−1", "eV": {"HSE06": 1.45, "HISS": 1.71, "TASK": 1.49, "r²SCAN": 1.22}, "against GaAs": {"over the conduction edge": ["HSE06", "HISS", "r²SCAN"], "in the gap": ["TASK"]}, "in_HSE06": {"both_charges_can_be_the_lowest": false, "mass_weighted_distortion_angstrom_root_u": 5.7, "note": "The two charges differ in their bonds, so the distortion and any relaxation energy include that rebonding, which may have a barrier.", "from the edges of GaAs, eV": {"over_valence": 1.45, "under_conduction": -0.2}, "from the edges of amorphous HfO₂, eV": {"over_valence": 3.66, "under_conduction": 1.89}, "at the fixed atoms of charge −1": {"vertical_level_eV": 0.68, "relaxation_energy_eV": 0.77}, "eV in a cell of twice the area": 1.44}}, {"charges": "0/−2", "eV": {"HSE06": 1.28, "HISS": 1.56, "TASK": 1.29, "r²SCAN": 1.04}, "against GaAs": {"over the conduction edge": ["HSE06", "r²SCAN"], "in the gap": ["HISS", "TASK"]}, "in_HSE06": {"both_charges_can_be_the_lowest": true, "mass_weighted_distortion_angstrom_root_u": 11.1, "note": "The two charges differ in their bonds, so the distortion and any relaxation energy include that rebonding, which may have a barrier.", "from the edges of GaAs, eV": {"over_valence": 1.28, "under_conduction": -0.03}, "from the edges of amorphous HfO₂, eV": {"over_valence": 3.5, "under_conduction": 2.06}, "eV in a cell of twice the area": 1.3}}, {"charges": "−1/−2", "eV": {"HSE06": 1.12, "HISS": 1.4, "TASK": 1.09, "r²SCAN": 0.86}, "against GaAs": {"in the gap": ["HSE06", "HISS", "TASK"], "over the conduction edge": ["r²SCAN"]}, "in_HSE06": {"both_charges_can_be_the_lowest": false, "mass_weighted_distortion_angstrom_root_u": 6.0, "that without the shift of the whole GaAs against the rest": 5.2, "note": "The two charges differ in their bonds, so the distortion and any relaxation energy include that rebonding, which may have a barrier.", "from the edges of GaAs, eV": {"over_valence": 1.12, "under_conduction": 0.13}, "from the edges of amorphous HfO₂, eV": {"over_valence": 3.33, "under_conduction": 2.22}, "at the fixed atoms of charge −1": {"vertical_level_eV": 1.7, "relaxation_energy_eV": 0.59}, "at the fixed atoms of charge −2": {"vertical_level_eV": 0.54, "relaxation_energy_eV": 0.58}, "eV in a cell of twice the area": 1.17}}], "U = E(q+1) + E(q−1) − 2E(q), in eV, by q": {"+1": {"HSE06": 0.35, "HISS": 0.3, "TASK": 0.3, "r²SCAN": 0.41}, "0": {"HSE06": 0.84, "HISS": 0.96, "TASK": 0.99, "r²SCAN": 0.84}, "−1": {"HSE06": -0.33, "HISS": -0.31, "TASK": -0.39, "r²SCAN": -0.36}}, "charge_states": [{"charge": "+2", "formation_energy_eV": {"HSE06": 1.55, "HISS": 1.36, "r²SCAN": 1.95}, "in_HSE06": {"net_spin_moment_mu_B": 0, "atoms": [{"atom": "As216", "bonds_angstrom": {"As10": 2.486, "As28": 2.495, "As29": 2.495, "As15": 2.515}, "bond_angles_degrees": [106.1, 106.5, 108.3, 110.5, 112.0, 113.3], "iao_charge": 0.3}], "new_bonds_angstrom": {"As10–As216": 2.49, "As15–As216": 2.51, "As28–As216": 2.5, "As29–As216": 2.5}, "largest_move_of_a_host_atom_angstrom": {"within 5 Å": 0.12, "beyond": 0.08}, "localised_orbitals": [{"eV": 0.44, "spin": "both", "filling": 0.0, "share_on_the_near_atoms": 0.75, "largest_shares": {"As15": 0.15, "As10": 0.13, "As216": 0.12, "As29": 0.12}}, {"eV": 1.35, "spin": "both", "filling": 0.0, "share_on_the_near_atoms": 0.59, "largest_shares": {"As216": 0.19, "As28": 0.08, "As29": 0.07, "Ga37": 0.04}}], "included_correction_for_periodic_images_eV": 0.23, "near_atoms_angstrom": {"As216": [-0.07, 0.04, -0.02], "As29": [1.3, 1.47, 1.49], "As15": [1.31, -1.36, -1.59], "As28": [-1.53, -1.35, 1.45], "As10": [-1.54, 1.44, -1.46], "Ga24": [2.73, -2.64, 0.08], "Ga6": [2.47, 0.6, -2.92], "Ga2": [-2.55, -0.37, -2.96], "Ga5": [0.08, 2.89, -2.72], "Ga39": [-0.06, -2.75, 2.91], "Ga22": [2.74, 2.92, 0.1], "O102": [-1.02, -1.26, -3.68], "Ga38": [2.76, 0.05, 2.93], "Ga20": [-2.98, -2.83, 0.04], "Ga18": [-2.97, 2.87, 0.08], "Ga37": [-0.17, 2.94, 2.91], "Ga7": [-0.46, -2.9, -2.96]}}, "change of HSE06's formation energy in a cell of twice the area, eV": -0.04, "higher_forms_without_the_electronic_search": {"HSE06": [{"eV_higher": 0.16, "net_spin_moment_mu_B": 0, "new_bonds_angstrom": {"As10–As216": 2.5, "As15–O133": 1.89, "As28–As216": 2.49, "As29–As216": 2.48, "O103–Hf185": 2.58}, "broken_bonds_angstrom": {"O133–Hf185": 3.41, "Hf189–O204": 3.03}}], "r²SCAN": [{"eV_higher": 0.19, "net_spin_moment_mu_B": 0, "new_bonds_angstrom": {"As10–As216": 2.51, "As15–O133": 1.91, "As28–As216": 2.5, "As29–As216": 2.49, "O103–Hf185": 2.56}, "broken_bonds_angstrom": {"O133–Hf185": 3.39}}]}}, {"charge": "+1", "formation_energy_eV": {"HSE06": 1.81, "HISS": 1.81, "r²SCAN": 1.93}, "in_HSE06": {"net_spin_moment_mu_B": 1, "atoms": [{"atom": "As216", "bonds_angstrom": {"As28": 2.539, "As29": 2.551, "As10": 2.552, "As15": 2.663}, "bond_angles_degrees": [104.8, 107.4, 107.8, 109.8, 112.5, 114.4], "iao_charge": 0.21}, {"atom": "As15", "bonds_angstrom": {"Ga24": 2.489, "Ga6": 2.593, "Ga7": 2.593, "As216": 2.663}, "bond_angles_degrees": [94.4, 97.7, 103.1, 116.5, 118.3, 118.9], "iao_charge": -0.07, "iao_charge_in_the_clean_stack": -0.12}], "new_bonds_angstrom": {"As10–As216": 2.55, "As15–As216": 2.66, "As28–As216": 2.54, "As29–As216": 2.55}, "largest_move_of_a_host_atom_angstrom": {"within 5 Å": 0.15, "beyond": 0.03}, "hirshfeld_spins": {"As15": 0.26, "As10": 0.14, "As29": 0.13, "As28": 0.1}, "hyperfine_couplings_MHz": [{"atom": "As216", "isotope": "As-75", "isotropic": 2730.1, "principal_values": [2708.7, 2736.3, 2745.2]}, {"atom": "As15", "isotope": "As-75", "isotropic": 155.7, "principal_values": [57.5, 58.6, 351.0]}, {"atom": "As29", "isotope": "As-75", "isotropic": 145.4, "principal_values": [96.1, 98.1, 242.1]}, {"atom": "As10", "isotope": "As-75", "isotropic": 140.9, "principal_values": [90.9, 92.4, 239.3]}], "localised_orbitals": [{"eV": 0.08, "spin": "up", "filling": 1.0, "share_on_the_near_atoms": 0.76, "largest_shares": {"As15": 0.2, "As10": 0.12, "As216": 0.12, "As29": 0.11}}, {"eV": 0.77, "spin": "down", "filling": 0.0, "share_on_the_near_atoms": 0.75, "largest_shares": {"As15": 0.18, "As10": 0.12, "As29": 0.11, "As216": 0.11}}, {"eV": 1.58, "spin": "up", "filling": 0.0, "share_on_the_near_atoms": 0.57, "largest_shares": {"As216": 0.21, "As28": 0.08, "As29": 0.07, "Ga37": 0.04}}], "included_correction_for_periodic_images_eV": 0.05, "near_atoms_angstrom": {"As216": [-0.07, 0.04, -0.05], "As29": [1.29, 1.51, 1.53], "As28": [-1.55, -1.35, 1.48], "As15": [1.39, -1.47, -1.69], "As10": [-1.58, 1.5, -1.49], "Ga24": [2.73, -2.65, 0.05], "Ga6": [2.45, 0.56, -2.92], "Ga2": [-2.53, -0.34, -2.95], "Ga5": [0.06, 2.88, -2.71], "Ga39": [-0.09, -2.74, 2.91], "Ga22": [2.72, 2.92, 0.13], "Ga38": [2.75, 0.08, 2.93], "O102": [-1.01, -1.25, -3.69], "Ga20": [-2.98, -2.82, 0.07], "Ga7": [-0.39, -2.88, -2.94], "Ga18": [-2.98, 2.88, 0.05], "Ga37": [-0.16, 2.95, 2.92]}}, "change of HSE06's formation energy in a cell of twice the area, eV": -0.02, "higher_forms_without_the_electronic_search": {"r²SCAN": [{"eV_higher": 1.15, "net_spin_moment_mu_B": 1, "new_bonds_angstrom": {"As10–As216": 2.51, "As28–As216": 2.47, "As29–As216": 2.46}}, {"eV_higher": 1.21, "net_spin_moment_mu_B": 1, "new_bonds_angstrom": {"As15–As216": 2.54, "As28–As216": 2.48, "As29–As216": 2.48}}]}}, {"charge": "0", "formation_energy_eV": {"HSE06": 2.41, "HISS": 2.56, "r²SCAN": 2.31}, "in_HSE06": {"net_spin_moment_mu_B": 0, "atoms": [{"atom": "As216", "bonds_angstrom": {"As29": 2.487, "As10": 2.501, "As28": 2.505}, "bond_angles_degrees": [104.3, 104.5, 106.7], "iao_charge": 0.14}], "new_bonds_angstrom": {"As10–As216": 2.5, "As28–As216": 2.5, "As29–As216": 2.49}, "largest_move_of_a_host_atom_angstrom": {"within 5 Å": 1.06, "beyond": 0.26}, "included_correction_for_periodic_images_eV": -0.01, "near_atoms_angstrom": {"As216": [0.0, 0.0, 0.0], "As29": [1.24, 1.51, 1.54], "As10": [-1.5, 1.45, -1.38], "As28": [-1.56, -1.27, 1.49], "As15": [2.03, -1.86, -2.21], "Ga24": [2.72, -2.62, -0.01], "Ga2": [-2.44, -0.37, -2.9], "Ga6": [2.4, 0.49, -2.92], "Ga5": [0.08, 2.88, -2.67], "Ga39": [-0.1, -2.7, 2.89], "Ga22": [2.72, 2.89, 0.13], "O102": [-0.94, -1.26, -3.66], "Ga38": [2.73, 0.09, 2.91], "Ga20": [-2.94, -2.8, 0.08], "Ga7": [-0.17, -2.85, -2.92], "Ga18": [-2.95, 2.86, 0.08], "Ga37": [-0.16, 2.98, 2.93]}}, "change of HSE06's formation energy in a cell of twice the area, eV": -0.02, "higher_forms_without_the_electronic_search": {"r²SCAN": [{"eV_higher": 0.06, "net_spin_moment_mu_B": 0, "new_bonds_angstrom": {"As10–As216": 2.53, "As28–As216": 2.53, "As29–As216": 2.51, "Hf189–O204": 2.5}}, {"eV_higher": 0.09, "net_spin_moment_mu_B": 0, "new_bonds_angstrom": {"As15–As216": 2.55, "As28–As216": 2.52, "As29–As216": 2.53}}, {"eV_higher": 0.48, "net_spin_moment_mu_B": 0, "new_bonds_angstrom": {"As10–As216": 2.48, "As15–As216": 2.5, "As29–As216": 2.49}}, {"eV_higher": 0.69, "net_spin_moment_mu_B": 0, "new_bonds_angstrom": {"As10–As216": 2.49, "As28–As216": 2.47, "As29–As216": 2.46, "Hf189–O204": 2.54}}]}}, {"charge": "−1", "formation_energy_eV": {"HSE06": 3.86, "HISS": 4.27, "r²SCAN": 3.53}, "in_HSE06": {"net_spin_moment_mu_B": 1, "atoms": [{"atom": "As216", "bonds_angstrom": {"As10": 2.464, "As29": 2.476}, "bond_angles_degrees": [109.8], "iao_charge": 0.05}], "new_bonds_angstrom": {"As10–As216": 2.46, "As29–As216": 2.48}, "largest_move_of_a_host_atom_angstrom": {"within 5 Å": 1.13, "beyond": 0.29}, "hirshfeld_spins": {"As216": 0.39, "As28": 0.17}, "hyperfine_couplings_MHz": [{"atom": "As28", "isotope": "As-75", "isotropic": 908.9, "principal_values": [861.9, 867.6, 997.3]}, {"atom": "As216", "isotope": "As-75", "isotropic": 0.4, "principal_values": [-147.0, -144.9, 293.1]}, {"atom": "Ga34", "isotope": "Ga-69", "isotropic": 147.4, "principal_values": [137.3, 139.5, 165.5]}, {"atom": "Ga6", "isotope": "Ga-69", "isotropic": -66.7, "principal_values": [-73.3, -70.8, -56.1]}], "localised_orbitals": [{"eV": 0.06, "spin": "down", "filling": 1.0, "share_on_the_near_atoms": 0.7, "largest_shares": {"As15": 0.37, "As216": 0.07}}, {"eV": 0.73, "spin": "up", "filling": 1.0, "share_on_the_near_atoms": 0.7, "largest_shares": {"As216": 0.31, "As28": 0.19}}, {"eV": 1.69, "spin": "down", "filling": 0.0, "share_on_the_near_atoms": 0.61, "largest_shares": {"As216": 0.28, "As28": 0.12, "Ga34": 0.05}}], "included_correction_for_periodic_images_eV": 0.06, "near_atoms_angstrom": {"As216": [0.32, 0.24, -0.38], "As28": [-1.45, -1.24, 1.42], "As29": [1.27, 1.54, 1.5], "As10": [-1.5, 1.52, -1.44], "As15": [2.06, -1.91, -2.24], "Ga6": [2.36, 0.51, -2.88], "Ga24": [2.7, -2.64, 0.0], "Ga2": [-2.43, -0.35, -2.87], "Ga39": [-0.16, -2.7, 2.87], "Ga38": [2.71, 0.08, 2.88], "Ga5": [0.07, 2.92, -2.69], "O102": [-0.93, -1.24, -3.65], "Ga20": [-2.89, -2.77, 0.15], "Ga22": [2.76, 2.92, 0.15], "Ga7": [-0.17, -2.84, -2.9], "Ga18": [-2.94, 2.84, 0.09], "Ga37": [-0.16, 2.95, 2.92]}}, "change of HSE06's formation energy in a cell of twice the area, eV": -0.03, "higher_forms_without_the_electronic_search": {"HSE06": [{"eV_higher": 0.08, "net_spin_moment_mu_B": 1, "new_bonds_angstrom": {"As10–As216": 2.57, "As15–As216": 2.65, "As29–As216": 2.64}}], "r²SCAN": [{"eV_higher": 0.03, "net_spin_moment_mu_B": 1, "new_bonds_angstrom": {"As10–As216": 2.63, "As15–As216": 2.64, "As28–As216": 2.64}}, {"eV_higher": 0.07, "net_spin_moment_mu_B": 1, "new_bonds_angstrom": {"Ga2–As216": 2.82, "As10–As216": 2.61, "As15–As216": 2.57, "As28–As216": 2.58, "Hf189–O204": 2.54}}, {"eV_higher": 0.28, "net_spin_moment_mu_B": 1, "new_bonds_angstrom": {"As15–As216": 2.66, "As28–As216": 2.53, "As29–As216": 2.54, "Hf189–O204": 2.52}}, {"eV_higher": 0.48, "net_spin_moment_mu_B": 1, "new_bonds_angstrom": {"As10–As216": 2.67, "As28–As216": 2.52, "As29–As216": 2.51, "Hf189–O204": 2.59}}]}}, {"charge": "−2", "formation_energy_eV": {"HSE06": 4.98, "HISS": 5.67, "r²SCAN": 4.39}, "in_HSE06": {"net_spin_moment_mu_B": 0, "atoms": [{"atom": "As216", "bonds_angstrom": {"As10": 2.481, "As29": 2.544, "Ga6": 2.687}, "bond_angles_degrees": [102.9, 105.2, 113.0], "iao_charge": -0.02}], "new_bonds_angstrom": {"Ga6–As216": 2.69, "As10–As216": 2.48, "As29–As216": 2.54, "H112–Hf113": 2.41}, "largest_move_of_a_host_atom_angstrom": {"within 5 Å": 1.19, "beyond": 0.5}, "localised_orbitals": [{"eV": 0.26, "spin": "both", "filling": 1.0, "share_on_the_near_atoms": 0.71, "largest_shares": {"As15": 0.36, "As216": 0.08, "As29": 0.07, "As10": 0.07}}, {"eV": 0.57, "spin": "both", "filling": 1.0, "share_on_the_near_atoms": 0.72, "largest_shares": {"As216": 0.3, "As28": 0.15, "Ga6": 0.06, "As15": 0.05}}], "included_correction_for_periodic_images_eV": 0.22, "near_atoms_angstrom": {"As216": [0.55, 0.29, -0.73], "As28": [-1.4, -1.21, 1.41], "As29": [1.3, 1.47, 1.39], "As10": [-1.46, 1.53, -1.5], "Ga6": [2.27, 0.61, -2.77], "As15": [2.11, -1.97, -2.25], "Ga2": [-2.42, -0.33, -2.86], "Ga24": [2.7, -2.69, -0.01], "Ga38": [2.71, 0.06, 2.83], "Ga39": [-0.2, -2.7, 2.86], "O102": [-0.9, -1.23, -3.65], "Ga20": [-2.84, -2.76, 0.21], "Ga5": [0.06, 2.96, -2.72], "Ga18": [-2.9, 2.79, 0.09], "Ga7": [-0.15, -2.84, -2.88], "Ga22": [2.82, 2.9, 0.15], "Ga37": [-0.12, 2.87, 2.85]}}, "change of HSE06's formation energy in a cell of twice the area, eV": 0.02, "higher_forms_without_the_electronic_search": {"HSE06": [{"eV_higher": 0.05, "net_spin_moment_mu_B": 0, "new_bonds_angstrom": {"Ga2–As216": 2.6, "As15–As216": 2.5, "As28–As216": 2.55}}], "r²SCAN": [{"eV_higher": 0.19, "net_spin_moment_mu_B": 0, "new_bonds_angstrom": {"Ga24–As216": 2.55, "As28–As216": 2.48, "As29–As216": 2.49, "H112–Hf113": 2.44, "Hf189–O204": 2.49}, "broken_bonds_angstrom": {"As16–Ga24": 2.9}}, {"eV_higher": 0.25, "net_spin_moment_mu_B": 0, "new_bonds_angstrom": {"Ga18–As216": 2.52, "As28–As216": 2.48, "As29–As216": 2.48, "Hf189–O204": 2.54}, "broken_bonds_angstrom": {"As9–Ga18": 3.17}}]}}], "to_add_to_HSE06's_formation_energies_eV": {"with Ga from GaAs that is in equilibrium with the element As": -0.93, "with As from GaAs that is in equilibrium with the element Ga": 0.93}, "agreement_of_the_functionals": {"formation_energies_of_one_sign": "5 of 5"}, "run_times": ["r²SCAN relaxation in our DFT code (215 atoms): 188 s on 16 vCPUs (AMD EPYC).", "search of the defect's forms with the learned potential PET-MAD, 2 runs (215 atoms): 71 to 108 s each on 16 vCPUs (Intel Xeon).", "r²SCAN single point with a search for lower states in our DFT code (215 atoms): 187 s on 32 vCPUs (AMD EPYC).", "r²SCAN rough single points on the proposed forms in our DFT code, 3 runs (215 atoms): 68 to 268 s each on 16 vCPUs (AMD EPYC 9755, Intel Xeon 6975P-C).", "r²SCAN relaxation in our DFT code, 42 runs (215 atoms): 13 to 40 s each on one H100.", "relaxations with a learned potential, and not DFT, 10 runs (215 atoms): 6 to 14 s each on one shared H100.", "r²SCAN single point with a search for lower states in our DFT code, 5 runs (215 atoms): 18 to 28 s each on one H100.", "HSE06 relaxation in our DFT code (215 atoms): 30 s on one H200.", "HSE06 single point with a search for lower states in our DFT code (215 atoms): 75 s on one H200.", "HSE06 relaxation in our DFT code, 15 runs (215 to 430 atoms): 23 to 141 s each on one H100.", "HSE06 single point with a search for lower states in our DFT code, 12 runs (215 atoms): 61 to 70 s each on one H100.", "HISS single point with a search for lower states in our DFT code, 5 runs (215 atoms): 73 to 87 s each on one H100.", "HISS single point with a search for lower states in our DFT code (215 atoms): 84 s on one H200.", "TASK single point with a search for lower states in our DFT code, 5 runs (215 atoms): 19 to 20 s each on one H100.", "TASK single point with a search for lower states in our DFT code (215 atoms): 180 s on 32 vCPUs (AMD EPYC)."]}